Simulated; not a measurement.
{"formula": "Rb3K2TlI6", "space_group": "C2/m", "property": "electric field gradients and quadrupole couplings", "method": {"name": "r²SCAN+rVV10", "program": "dft", "known_error": "In our tests on 74 crystals, 83 quadrupole couplings of various elements lay typically 10% from the measured ones, and within 25% four times in five, though small ones can be far off."}, "notes": ["The gradients are for atoms at rest. Vzz is the tensor's principal value of largest size. A coupling is the size of eQVzz/h, for the isotope's tabulated quadrupole moment Q (Stone, IAEA, INDC(NDS)-0833, 2021). A site's number counts its element's sites in the structure's order.", "Spin–orbit coupling is left out, which can move the gradients at and beside Tl and I. In our tests it moved some heavy elements' by next to nothing, and Bi's in Bi₂Se₃ by over half.", "We haven't compared a gradient at Tl with measurement, so the known error doesn't cover it.", "The remaining notes are on the crystal's structure and ground state.", "Without spin–orbit coupling, the gap in r²SCAN+rVV10 of a halide of Tl or Pb is typically about 10% too narrow.", "With spin–orbit coupling a gap in r²SCAN+rVV10 is usually too narrow, so it needn't be nearer the real one than the gap without."], "structure": {"cell": {"a": 22.024, "b": 5.047, "c": 10.118, "beta": 103.27}, "sites": [["Rb", "2a", 0, 0, 0], ["Rb", "4i", 0.3341, 0, 0.6653], ["K", "4i", 0.3333, 0, 0.1659], ["Tl", "2c", 0, 0, 0.5], ["I", "4i", 0.1642, 0, 0.5913], ["I", "4i", 0.1692, 0, 0.0778], ["I", "4i", 0.4969, 0, 0.2563]], "relaxed_in": "r²SCAN+rVV10", "starting_structure": "a calculated one from the Alexandria database"}, "values": {"sites": {"Rb1": {"Vzz_1e21_V_per_m2": -0.59, "asymmetry": 0.37, "isotope": "87Rb", "quadrupole_coupling_size_MHz": 1.92, "highest_NQR_line_MHz": 0.981}, "Rb2": {"Vzz_1e21_V_per_m2": -0.58, "asymmetry": 0.13, "isotope": "87Rb", "quadrupole_coupling_size_MHz": 1.88, "highest_NQR_line_MHz": 0.943}, "K": {"Vzz_1e21_V_per_m2": 0.21, "asymmetry": 0.08, "isotope": "39K", "quadrupole_coupling_size_MHz": 0.302, "highest_NQR_line_MHz": 0.151}, "Tl": {"Vzz_1e21_V_per_m2": 1.08, "asymmetry": 0.17}, "I1": {"Vzz_1e21_V_per_m2": 3.9, "asymmetry": 0.0, "Vzz_axis": "along its bonds to Rb and Tl", "isotope": "127I", "quadrupole_coupling_size_MHz": 64.9, "highest_NQR_line_MHz": 19.5}, "I2": {"Vzz_1e21_V_per_m2": 0.02, "asymmetry": 0.72, "Vzz_axis": "along b", "isotope": "127I", "quadrupole_coupling_size_MHz": 0.328, "highest_NQR_line_MHz": 0.091}, "I3": {"Vzz_1e21_V_per_m2": -3.84, "asymmetry": 0.07, "Vzz_axis": "along its bonds to K and Rb", "isotope": "127I", "quadrupole_coupling_size_MHz": 63.8, "highest_NQR_line_MHz": 19.1}}}, "ground_state": {"method": "r²SCAN+rVV10", "program": "dft", "energy_above_hull_meV_per_atom": 6, "magnetic_order": "none"}, "notes_on_the_results": {"notes": ["By Löwdin's projections, I1's p orbital along the axis of Vzz holds 1.84 electrons, and the two across it 1.91 each on average; I2's p orbital along the axis of Vzz holds 1.92 electrons, and the two across it 1.92 each on average; I3's p orbital along the axis of Vzz holds 1.91 electrons, and the two across it 1.84 each on average. These counts move charge from anions to cations, so they compare only between sites with like neighbours, and to about 0.03 electron. In our tests an imbalance of under 0.2 electron followed the gradient poorly."]}, "run_times": {"this_property": ["r²SCAN+rVV10 single point with electric field gradients (12 atoms, 80 k-points): 20 s on 16 vCPUs (Intel Xeon).", "r²SCAN+rVV10 single point (12 atoms, 80 k-points): 56 s on 16 vCPUs (Intel Xeon).", "Together these used 20 vCPU-minutes."]}}